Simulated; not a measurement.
{"formula": "MnGe2Cl6", "space_group": "C2/m", "property": "band gap", "method": {"name": "HSE06, without phonons or spin–orbit coupling", "program": "dft", "known_error": "We have no test on such magnets, and in our tests on 44 magnetic insulators of 3d metals HSE06 missed the measured gap by 0.7 eV on average."}, "notes": ["Whether the gap is direct is judged in the zone of the magnetic cell, which is twice as large as the crystal's primitive cell and folds its bands.", "Excitations within a partly filled d shell can absorb light far below this gap.", "The remaining notes are on the crystal's structure and ground state.", "r²SCAN+U+rVV10 can choose the wrong magnetic order, or give one to a crystal that really has none."], "caution": "The crystal's structure or ground state is in some doubt; see the notes after the results.", "structure": {"cell": {"a": 13.597, "b": 3.792, "c": 8.187, "beta": 86.94}, "sites": [["Mn", "2a", 0, 0, 0], ["Ge", "4i", 0.3822, 0, 0.6471], ["Cl", "4i", -0.034, 0, 0.296], ["Cl", "4i", 0.2388, 0, 0.3227], ["Cl", "4i", 0.375, 0, 0.9487]], "relaxed_in": "r²SCAN+U+rVV10 (U = 1.7 eV on Mn)", "starting_structure": "a calculated one from the Alexandria database"}, "values": {"band_gap_eV": 3.87, "gap_type": "indirect", "least_direct_gap_eV": 3.94, "sizes_of_the_largest_moments_within_atomic_spheres_μB": {"Mn": 4.44}}, "ground_state": {"method": "r²SCAN+U+rVV10", "program": "dft", "energy_above_hull_meV_per_atom": 37, "band_gap_eV": 3.22, "magnetic_order": "antiferromagnetic"}, "notes_on_the_results": {"notes": ["The remaining notes are on the crystal's structure and ground state.", "The crystal's relaxation moved far from the starting structure."]}, "run_times": {"this_property": ["HSE06 single point with band energies (18 atoms, 18 k-points, bands at 7 k-points, spin-polarised): 78 s on 16 vCPUs (Intel Xeon)."]}}